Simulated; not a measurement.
{"material": "amorphous SiO₂/largely crystalline HfO₂ with an oxide layer of Pr, at 3.6×10¹⁴ cations/cm²", "family": "thinner and thicker dipole layers between amorphous silica and largely crystalline hafnia", "design": {"dopant": "Pr", "codopant": null, "share": 50, "cations": 4}, "added_cations_1e14_per_cm2": {"Pr": 3.63}, "method": "Learned potentials made this structure. NEP89 quenched the two films, and PET-MAD relaxed them, and then, with every mass set to 25 u, melted the middle of the stack at 5000 K, held it at 3200 K for 4.5 ps, cooled it to 1400 K in 9 ps and then to 100 K, and relaxed it. r²SCAN in our DFT code at 500 eV (PAW, Γ point, dipole correction) then relaxed it for up to 12 steps, towards 0.12 eV/Å. Atoms tagged 0 stayed where the potentials put them, and those tagged 2 moved as one body. The undoped stacks' and crystalline oxides' values were calculated beforehand in our DFT code, with the same PAW files. A threshold shift is the vacuum step of a blank, which is the same stack with a layer of HfO₂, less this stack's. The learned potential is poor for open 4f shells, so it melted La in place of Pr, and only the DFT relaxation tells the two apart. There Pr is trivalent, with its 4f electrons held in the core, so their levels are left out of the gap. The blank's layer has as many cations as this one. What HSE06 adds to the blank is taken from a blank with eight. No cell was tested for whether bonds still join the silica to the hafnia.", "check_against_measurements": "At this dose the method failed its check. With La, Al and Y, mean shifts from the blank were 0.165 V off, where predicting no shift gives 0.166, though the three came out in the measured order. From the stack with no layer, which wasn't the check's zero, they were 0.05 V off. The measured values were interpolated or scaled from other doses, and the other elements and quantities are unchecked at this one. No measured shift was compared for Pr.", "limits": "There is no silicon channel, gate metal or fixed charge, and the layer was put at the interface by hand. The potentials have no explicit long-range electrostatics. PET-MAD's energies favour large dipoles more than r²SCAN's do, so it probably exaggerates differences between layers. The slab's free faces can set its gap. The melt's height is fixed by an assumed volume for each oxide, which the added thickness mostly repeats.", "note": "This is one small glass. Its step scatters from glass to glass by 0.6 to 1.2 V, depending on the layer, so only the mean of many is a prediction. A state's shares are as our DFT code divides it among the atoms, and another division would give other shares.", "caution": "Some of these results are doubtful; see the notes after them.", "zero_of_the_shifts": "The blank only adds HfO₂ to HfO₂, which should shift nothing, yet its vacuum step lies 0.21 ± 0.05 V from that of the stack with no layer, for an unknown cause. So the zero of these shifts is unsure by about that much, and those from the blank were mostly more negative than the measured ones.", "threshold_shift_of_all_cells_V": {"mean": -0.309, "standard_error": 0.072, "cells": 127, "mean_from_the_stack_with_no_layer": -0.095}, "r2SCAN": {"vacuum_step_hafnia_less_silica_eV": -2.142, "slab_gap_eV": 3.581, "highest_filled_state_shares": {"Si": 0.03, "O": 0.96, "Hf": 0.01, "Pr": 0.0}, "lowest_empty_state_shares": {"Si": 0.0, "O": 0.44, "Hf": 0.55, "Pr": 0.01}, "threshold_shift_V": 0.429, "largest_force_left_eV_per_angstrom": 0.24, "dopants": {"Pr": {"effective_coordination_number": 6.29, "oxygen_bond_angstrom": 2.471, "share_of_its_oxygens_on_Si": 0.65, "share_of_its_oxygens_on_Hf": 0.65}}, "Si_O_Si_bridges": 40, "oxygens_on_one_Si": 17, "O_O_bonds": 0}, "structure_from_the_learned_potentials": {"cell_angstrom": [10.5, 10.5, 28.0], "elements": "Si O Si O O O O Si Si Si O Si Si O O O O O Si O O O Si Si O O Si O O Si Si O Si O O O O O Si O O Si O O O O O Si Si O O O O Si Si O O O O O O Si Si O O O O Si O Si O O O Hf Hf O Hf Hf O Hf Hf O O O O O O O O O Hf Hf Hf O O O O O O O Hf Hf Hf Hf O O O O Hf O O O Hf O O Hf O O O O O Hf O O O O O Hf O O O O Hf O Hf Hf Hf Hf O O O O O Hf O Pr O O O O Pr O Pr Pr", "tags": "1111100100001101100111010101011000010011100001010010110000011100101110112221112112112111112221111212111212121111121222121121221211121111121112211111111111", "positions_angstrom": [[6.616, 7.065, 9.779], [4.484, 4.956, 12.688], [0.476, 3.948, 10.569], [8.609, 5.965, 14.346], [7.246, 0.54, 9.87], [4.228, 0.771, 6.049], [3.615, 0.023, 8.404], [9.709, 6.431, 10.014], [8.544, 1.323, 6.165], [1.654, 8.799, 6.67], [7.317, 7.693, 6.147], [6.32, 3.353, 6.202], [4.412, 3.916, 13.937], [7.465, 3.274, 9.79], [10.498, 6.438, 8.591], [6.099, 6.545, 13.88], [8.314, 7.266, 10.202], [3.289, 8.769, 6.5], [4.272, 9.977, 7.019], [6.346, 8.605, 10.627], [9.838, 0.389, 12.851], [5.859, 3.914, 14.733], [1.027, 1.058, 5.881], [5.917, 3.28, 9.181], [3.034, 5.487, 8.066], [5.443, 2.23, 10.408], [7.544, 6.204, 6.789], [0.069, 7.207, 11.165], [8.376, 9.32, 8.03], [2.451, 10.395, 11.531], [7.05, 1.946, 10.654], [3.107, 3.1, 7.176], [0.102, 6.146, 7.011], [7.594, 2.522, 5.617], [7.888, 10.376, 5.75], [7.832, 1.849, 12.079], [9.104, 5.886, 6.482], [1.35, 9.315, 8.211], [9.281, 7.26, 15.009], [9.616, 10.326, 10.053], [9.632, 4.85, 10.32], [2.081, 4.222, 7.711], [1.308, 1.248, 7.486], [0.946, 4.78, 6.703], [2.177, 1.953, 5.102], [10.363, 2.559, 11.202], [8.712, 1.345, 7.81], [5.248, 9.106, 11.741], [7.343, 9.203, 6.75], [6.665, 4.953, 6.209], [6.114, 9.738, 12.98], [1.139, 9.95, 5.622], [4.057, 10.107, 11.347], [4.089, 5.897, 9.197], [8.544, 0.18, 8.934], [5.803, 9.532, 7.141], [6.145, 2.661, 7.68], [0.892, 7.412, 6.361], [7.179, 6.339, 8.368], [4.226, 2.368, 13.476], [1.336, 3.756, 9.157], [9.514, 1.913, 12.419], [2.012, 0.276, 8.598], [4.918, 3.121, 5.364], [3.223, 6.252, 10.495], [10.025, 1.533, 5.521], [1.881, 0.579, 10.171], [5.42, 6.26, 12.435], [5.003, 4.555, 9.269], [3.613, 2.255, 5.875], [5.071, 7.161, 9.063], [4.563, 7.703, 12.338], [2.323, 9.609, 21.049], [9.329, 7.938, 22.179], [0.59, 5.501, 20.57], [0.544, 3.684, 19.416], [9.314, 2.524, 20.004], [2.718, 1.474, 14.621], [9.338, 4.512, 21.076], [1.846, 5.756, 15.38], [5.892, 7.402, 18.364], [7.579, 6.693, 22.307], [2.047, 0.886, 12.769], [9.38, 9.997, 17.501], [5.827, 1.546, 21.753], [0.696, 8.741, 18.649], [4.085, 6.33, 18.715], [1.814, 8.942, 11.974], [8.343, 4.1, 16.339], [8.746, 7.254, 16.556], [4.07, 0.21, 21.586], [7.571, 0.21, 21.597], [5.826, 7.946, 22.172], [4.417, 8.91, 18.404], [9.686, 2.362, 17.809], [2.323, 1.7, 18.074], [0.386, 7.157, 15.187], [4.081, 9.132, 22.889], [6.301, 6.073, 11.114], [9.329, 1.542, 21.769], [9.566, 2.396, 15.678], [0.762, 0.281, 17.825], [7.425, 0.212, 17.642], [4.089, 5.504, 20.569], [4.103, 3.569, 19.525], [2.328, 1.546, 21.751], [5.863, 10.034, 16.397], [2.318, 7.039, 20.372], [7.036, 5.418, 15.417], [4.051, 1.038, 19.767], [7.63, 3.562, 19.497], [3.216, 10.043, 14.601], [2.372, 2.595, 19.921], [5.84, 4.518, 21.066], [0.514, 4.309, 16.18], [0.568, 0.208, 21.596], [5.82, 7.038, 20.366], [4.079, 6.691, 22.31], [9.57, 2.822, 13.76], [0.575, 9.128, 22.897], [9.105, 8.575, 14.089], [5.84, 2.595, 19.943], [7.568, 9.131, 22.897], [2.424, 9.773, 17.241], [2.338, 4.516, 21.067], [0.58, 6.687, 22.316], [5.909, 1.556, 18.129], [7.594, 5.502, 20.568], [0.785, 1.136, 15.645], [7.807, 0.981, 19.701], [5.878, 6.702, 16.466], [5.828, 9.611, 21.037], [1.921, 6.683, 11.816], [8.004, 1.204, 15.836], [9.817, 4.52, 17.693], [9.282, 7.947, 18.411], [4.109, 0.507, 17.705], [2.325, 7.941, 22.177], [4.145, 1.569, 15.989], [2.467, 6.762, 13.764], [0.474, 1.028, 19.75], [9.332, 7.035, 20.371], [9.323, 9.605, 21.051], [2.623, 7.913, 18.374], [1.314, 4.766, 11.7], [8.59, 9.165, 11.712], [7.671, 6.167, 18.654], [3.101, 4.199, 14.868], [2.782, 7.022, 16.546], [0.195, 6.124, 18.518], [0.84, 9.434, 14.086], [7.364, 8.846, 18.536], [4.55, 8.167, 14.994], [6.079, 1.123, 14.516]]}, "structure_after_r2SCAN": {"cell_angstrom": [10.5, 10.5, 28.0], "elements": "Si O Si O O O O Si Si Si O Si Si O O O O O Si O O O Si Si O O Si O O Si Si O Si O O O O O Si O O Si O O O O O Si Si O O O O Si Si O O O O O O Si Si O O O O Si O Si O O O Hf Hf O Hf Hf O Hf Hf O O O O O O O O O Hf Hf Hf O O O O O O O Hf Hf Hf Hf O O O O Hf O O O Hf O O Hf O O O O O Hf O O O O O Hf O O O O Hf O Hf Hf Hf Hf O O O O O Hf O Pr O O O O Pr O Pr Pr", "tags": "1111100100001101100111010101011000010011100001010010110000011100101110112221112112112111112221111212111212121111121222121121221211121111121112211111111111", "positions_angstrom": [[6.664, 7.064, 9.744], [4.819, 4.611, 12.404], [0.578, 3.914, 10.57], [8.934, 5.828, 14.052], [7.278, 0.576, 9.882], [4.228, 0.771, 6.049], [3.615, 0.023, 8.404], [9.786, 6.376, 10.033], [8.544, 1.323, 6.165], [1.654, 8.799, 6.67], [7.317, 7.693, 6.147], [6.32, 3.353, 6.202], [4.828, 3.58, 13.637], [7.498, 3.321, 9.758], [10.498, 6.438, 8.591], [6.228, 6.283, 13.726], [8.395, 7.19, 10.18], [3.289, 8.769, 6.5], [4.272, 9.977, 7.019], [6.532, 8.619, 10.524], [9.89, 0.356, 12.796], [6.256, 3.627, 14.466], [1.027, 1.058, 5.881], [5.936, 3.306, 9.172], [3.034, 5.487, 8.066], [5.496, 2.262, 10.405], [7.544, 6.204, 6.789], [0.142, 7.169, 11.183], [8.376, 9.32, 8.03], [2.626, 10.306, 11.482], [7.104, 1.995, 10.631], [3.107, 3.1, 7.176], [0.102, 6.146, 7.011], [7.594, 2.522, 5.617], [7.888, 10.376, 5.75], [7.941, 1.915, 12.048], [9.104, 5.886, 6.482], [1.35, 9.315, 8.211], [9.906, 6.949, 14.628], [9.647, 10.325, 10.026], [9.728, 4.805, 10.362], [2.081, 4.222, 7.711], [1.308, 1.248, 7.486], [0.946, 4.78, 6.703], [2.177, 1.953, 5.102], [10.493, 2.475, 11.093], [8.712, 1.345, 7.81], [5.466, 9.094, 11.667], [7.343, 9.203, 6.75], [6.665, 4.953, 6.209], [6.382, 9.693, 12.899], [1.139, 9.95, 5.622], [4.231, 10.042, 11.274], [4.087, 5.911, 9.207], [8.544, 0.18, 8.934], [5.803, 9.532, 7.141], [6.145, 2.661, 7.68], [0.892, 7.412, 6.361], [7.179, 6.339, 8.368], [4.77, 2.014, 13.213], [1.399, 3.741, 9.157], [9.64, 1.884, 12.315], [2.012, 0.276, 8.598], [4.918, 3.121, 5.364], [3.262, 6.238, 10.563], [10.025, 1.533, 5.521], [1.942, 0.508, 10.191], [5.464, 6.108, 12.301], [5.005, 4.568, 9.243], [3.613, 2.255, 5.875], [5.072, 7.182, 9.095], [4.843, 7.687, 12.273], [3.276, 9.442, 20.79], [10.282, 7.77, 21.92], [1.543, 5.334, 20.312], [1.572, 3.389, 19.393], [10.301, 2.422, 19.743], [3.33, 1.209, 14.442], [10.292, 4.344, 20.818], [2.407, 5.476, 15.103], [6.779, 7.323, 18.1], [8.533, 6.525, 22.048], [2.277, 0.827, 12.722], [10.358, 9.785, 17.175], [6.781, 1.378, 21.495], [1.632, 8.539, 18.473], [5.017, 6.152, 18.44], [1.966, 8.876, 11.986], [8.708, 3.995, 16.07], [10.045, 6.852, 16.286], [5.024, 0.043, 21.327], [8.525, 0.042, 21.339], [6.78, 7.779, 21.914], [5.311, 8.716, 18.236], [10.388, 2.554, 17.606], [3.254, 1.481, 17.845], [0.96, 6.734, 14.115], [5.035, 8.965, 22.63], [6.392, 6.032, 11.011], [10.283, 1.374, 21.511], [10.301, 2.433, 15.504], [1.735, 0.048, 17.599], [8.345, 0.062, 17.407], [5.043, 5.337, 20.311], [5.07, 3.408, 19.266], [3.282, 1.378, 21.493], [6.729, 9.878, 16.301], [3.272, 6.872, 20.114], [7.392, 5.199, 15.059], [5.047, 0.86, 19.52], [8.572, 3.479, 19.227], [3.423, 9.745, 14.405], [3.344, 2.435, 19.69], [6.793, 4.351, 20.808], [0.856, 4.286, 15.802], [1.522, 0.04, 21.338], [6.774, 6.871, 20.108], [5.033, 6.523, 22.051], [9.831, 2.796, 13.635], [1.528, 8.96, 22.639], [9.478, 8.406, 14.07], [6.803, 2.422, 19.676], [8.522, 8.963, 22.639], [3.38, 9.522, 17.042], [3.292, 4.348, 20.809], [1.533, 6.52, 22.057], [6.823, 1.455, 17.834], [8.548, 5.335, 20.31], [1.456, 1.084, 15.536], [8.702, 0.841, 19.437], [6.686, 6.623, 16.245], [6.782, 9.443, 20.778], [1.981, 6.617, 11.956], [8.855, 1.059, 15.697], [10.064, 4.653, 17.399], [10.268, 7.77, 18.154], [5.074, 0.29, 17.482], [3.279, 7.774, 21.919], [4.903, 1.177, 15.689], [3.315, 6.386, 13.61], [1.34, 0.79, 19.457], [10.286, 6.867, 20.112], [10.276, 9.438, 20.793], [3.514, 7.675, 18.146], [1.407, 4.702, 11.734], [8.805, 8.994, 11.64], [8.663, 5.983, 18.344], [3.501, 3.761, 14.618], [3.306, 6.759, 16.338], [1.035, 5.832, 18.298], [0.981, 9.606, 14.023], [8.361, 8.636, 18.258], [4.909, 8.016, 14.792], [6.843, 1.058, 14.385]]}, "notes_on_the_results": {"known_limit": "Where our DFT code holds a lanthanide's 4f shell in the core, it uses pslibrary's PAW files with an added f projector. That projector was set by agreement with VASP, so a repeat in VASP isn't wholly independent. "}, "run_times": ["melt and quench of 2 cells with the learned potential PET-MAD, 64 runs (154 atoms): 2,975 to 7,373 s each on 4 vCPUs (AMD EPYC, Intel Xeon).", "r²SCAN relaxation in our DFT code, 128 runs (154 atoms): 126 to 710 s each on 16 vCPUs (AMD EPYC, Intel Xeon).", "HSE06 single point in our DFT code, 4 runs (154 atoms): 412 to 942 s each on 16 vCPUs (AMD EPYC, Intel Xeon)."]}